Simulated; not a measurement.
{"formula": "Zr3Co2IrGa3", "space_group": "P-62m", "property": "orbital make-up of the electronic states", "method": {"name": "r²SCAN, with Löwdin's projections of the states", "program": "our DFT code", "known_error": "In our tests on 61 crystals, our DFT code and VASP agreed within 0.05 eV on a centre and 1 point on a share nine times in ten, but another choice of orbitals often changes a share by 10 to 60% of itself, and typically moves a centre by 0.1 eV, or by 0.3 for an early metal's d and 0.7 for a metal's p."}, "notes": ["Our DFT code projects the states on free atoms' orbitals, made orthogonal by Löwdin's method, and our own script averages over energy, so counts and shares are approximate.", "A shell's centre is the mean energy of the middle 80% of its filled states, over all its element's atoms, and its marks are the means around their 10% and 90% points. Its count includes its share of the bonds, so a formally empty shell has one too.", "Energies are from the Fermi level, and states are counted down to −12 eV, or −17 for Zr 4d, Ga 4s and Ga 4p. A shell may have gaps between its marks, so its centre is a mean and needn't be a level. Weight in a distant band can pull a mark far out, and the centre too.", "Densities of states are of both spins, and are converged to about 5%, except beside narrow peaks and in dips. Those at the Fermi level are averaged over about 0.1 eV, so beside a steep edge they take in its tail.", "The rest of the states lies in shells that aren't named, such as most elements' outer s, or in no orbital, as between the atoms. Most metals' empty p shells aren't projected on, so their neighbours' counts and shares take in part of that weight.", "These states are calculated without spin–orbit coupling, which would split Ir 5d.", "The remaining notes are on the crystal's structure and ground state.", "r²SCAN puts the magnetic metals Cr, Fe and Co too low in energy beside many of their compounds, so one that has been made can seem unstable, most of all where that element is among its competing phases.", "r²SCAN can give a metal moments that are too large, or that the real one lacks, and can choose the wrong order."], "values": {"filled_shells": {"Zr 4d": {"electrons_per_atom": 3.1, "centre_eV": -2.29, "lower_mark_eV": -5.4, "upper_mark_eV": -0.5}, "Co 3d": {"electrons_per_atom": 7.8, "centre_eV": -1.97, "lower_mark_eV": -3.1, "upper_mark_eV": -0.8}, "Ir 5d": {"electrons_per_atom": 8.0, "centre_eV": -3.0, "lower_mark_eV": -5.1, "upper_mark_eV": -1.1}, "Ga 4s": {"electrons_per_atom": 1.1, "centre_eV": -7.03, "lower_mark_eV": -8.8, "upper_mark_eV": -3.0}, "Ga 4p": {"electrons_per_atom": 2.4, "centre_eV": -2.99, "lower_mark_eV": -6.0, "upper_mark_eV": -0.5}}, "states_at_the_fermi_level_per_eV_per_atom": 0.61, "mean_states_per_eV_per_atom_in_ranges_from_the_fermi_level": {"−1.5 to 0 eV": 0.86, "−0.3 to 0 eV": 0.56, "0 to 0.3 eV": 0.6, "0 to 1.5 eV": 0.47}, "shares_at_the_fermi_level_percent": {"Zr 4d": 33, "Ga 4p": 24, "Co 3d": 21, "Ir 5d": 12, "Ga 4s": 1, "the rest": 9}, "states_at_the_fermi_level_per_eV_per_atom_of_its_element": {"Zr 4d": 0.62, "Co 3d": 0.59, "Ir 5d": 0.67, "Ga 4s": 0.019, "Ga 4p": 0.44}}, "structure": {"cell": {"a": 7.037, "c": 3.387}, "sites": [["Zr", "3f", 0.4016, 0, 0], ["Co", "2d", "1/3", "2/3", 0.5], ["Ir", "1a", 0, 0, 0], ["Ga", "3g", 0.7253, 0, 0.5]], "relaxed_in": "r²SCAN", "starting_structure": "a calculated one from the Open Quantum Materials Database"}, "ground_state": {"method": "r²SCAN", "program": "our DFT code", "energy_above_hull_meV_per_atom": 33, "magnetic_order": "antiferromagnetic"}, "notes_on_the_results": {"notes": ["Within 1.5 eV of the Fermi level the density of states, per eV and atom and averaged over about 0.1 eV, is highest (1.39) at −1.40 eV. Within 1.5 eV of the Fermi level it is lowest (0.23) at +0.50 eV."]}, "run_times": {"this_property": ["Our DFT code, r²SCAN single point with density of states (9 atoms, 396 k-points, 2,299-point k-mesh for the density of states, spin-polarised): 74 s on 16 vCPUs (AMD EPYC)."]}}